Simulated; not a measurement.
{"formula": "AgBi2F11", "space_group": "Ibam", "property": "plasma frequency and Fermi velocity", "method": {"name": "r²SCAN", "program": "The DFT code and BoltzTraP2 26.3.1", "known_error": "In our tests on 28 metals, its plasma frequencies missed the measured ones by 13% in the median and were mostly too high, most of all in the magnets Fe and FeSn, at 1.7 and 2.6 times the measured."}, "notes": ["BoltzTraP2 interpolated the bands from 1493 irreducible k-points. The sums over the Fermi surface are at 300 K, without spin–orbit coupling. The plasma frequency is Drude's, unscreened. All electrons are taken to have one mean free path λ, which isn't calculated. Correlations that make electrons heavier are left out.", "The remaining notes are on the crystal's structure and ground state.", "r²SCAN puts Cu's and Ag's filled d levels too high, so such a compound's gap is typically 1 to 2 eV too narrow, and can close."], "caution": "Some of these results are doubtful; see the notes after them.", "structure": {"cell": {"a": 8.09, "b": 10.131, "c": 10.717}, "sites": [["Ag", "4a", 0, 0, 0.25], ["Bi", "8j", 0.1361, 0.315, 0], ["F", "4d", 0.5, 0, 0], ["F", "8j", 0.1335, 0.7106, 0], ["F", "16k", 0.0924, 0.1787, 0.1353], ["F", "16k", 0.2508, 0.4194, 0.1353]], "relaxed_in": "r²SCAN", "starting_structure": "a calculated one from the Alexandria database"}, "values": {"plasma_frequency_eV": 0.69, "rms_fermi_velocity_1e5_m_per_s": 1.4, "resistivity_times_mean_free_path_1e-16_ohm_m2": 206, "lowest_plasma_frequency_eV": 0.65, "highest_plasma_frequency_eV": 0.74, "resistivity_times_mean_free_path_along_best_axis_1e-16_ohm_m2": 144, "resistivity_times_mean_free_path_along_worst_axis_1e-16_ohm_m2": 264}, "ground_state": {"method": "r²SCAN", "program": "dft", "energy_above_hull_meV_per_atom": 49, "magnetic_order": "none"}, "notes_on_the_results": {"notes": ["The plasma frequency is 0.74 eV along c, 0.67 along b and 0.65 along a, with a root mean square of 0.69. On their own k-mesh, these sums have 0.14 states per eV and atom at the Fermi level.", "The resistivity times λ is 144 × 10⁻¹⁶ Ω m² along c, 260 along a and 264 along b, with a harmonic mean of 206.", "In this method it has few carriers, whose number rests on a slight overlap of the bands, so these figures are only rough.", "The remaining notes are on the crystal's structure and ground state.", "Spin–orbit coupling takes the ground state's density of states at the Fermi level from 0.13 to 0.17 per eV per atom."]}, "run_times": {"this_property": ["r²SCAN single point with band energies, 11 runs (28 atoms, 96 k-points): from 30 s (bands at 89 k-points) to 1.8 min (bands at 320 k-points) on 16 vCPUs (Intel Xeon), summing to 13 min.", "BoltzTraP2, band interpolation and Boltzmann transport, 5 runs (28 atoms, 7 bands): from 3 s (219 irreducible k-points) to 15 s (1,493 irreducible k-points) on 4 vCPUs (Intel Xeon), summing to 31 s.", "Together these used 3.6 vCPU-hours."]}}